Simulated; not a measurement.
{"material": "amorphous Al₀.₆B₀.₄O₀.₉₁N₀.₃₉ on Ge", "family": "amorphous insulators on silicon, germanium and other cubic channels", "design": {"channel": "Ge", "host": "Al", "guest": "B", "share": 0.4, "nitrogen": 0.3}, "what": "one cell of amorphous Al₀.₆B₀.₄O₀.₉₁N₀.₃₉", "formula": "Al36B24N24O54", "method": "Quenched from the melt with the learned potential PET-MAD, which also gave the vibrations, and relaxed with its cell in r²SCAN (our DFT code). The gap with vibrations is from one snapshot, so its difference from the gap at rest is noisy. A gap is at Γ. It passes over one filled level for every 20 anions, and up to as many empty ones that are spread over fewer than ten atoms. The optical permittivity is from r²SCAN in VASP.", "check_against_measurements": {"summary": "This method failed its check, against internal photoemission from one group on 12 channels and photoemission from seven groups on silicon. Between channels, a change in the insulator's conduction edge over the channel's valence edge was 0.68 eV off (root mean square), where 0.5 was allowed and predicting no change gives 0.70. A change of insulator was 0.69 eV off for electrons, against 0.64, and 0.87 for holes, against 0.92. Without silica, both were about twice as far off as predicting no change. Against internal photoemission, the conduction edges of insulators other than silica lay 0.5 eV too low on silicon, on average, and 0.5 eV too high on germanium. Barriers for holes were 0.7 eV too high on average, and Al₂O₃'s and HfO₂'s on silicon 0.9 to 2.3 eV too high. Nine of the alloy channels weren't compared, SiGe among them. The channel's gap, which the barrier for electrons subtracts, is unchecked, as are the density, the permittivity and the bonds.", "properties": {}}, "caveats": ["By our own rule, a cell is partly crystallised if its cations' strongest Bragg peak is over half a perfect crystal's. Glassy ones have 0.15 to 0.4 of it, and some lie between.", "The hybrid's gaps of these glasses can miss those of real films by about 2 eV either way. Silica's is 9.9 eV against a measured 8.9 (Afanas'ev and Stesmans, 2000)."], "quench_ps": 13.8, "partly_crystallised": false, "density_g_cm3": 2.392, "optical_permittivity_zz": 2.709, "gap_ev": {"r2scan": 3.752, "hse06": 4.691, "dielectric_dependent_pbe0": 6.505, "dielectric_dependent_pbe0_with_vibrations": 6.413}, "cations": {"Al": {"anions_around": 4.417, "median_bond_angstrom": 1.835}, "B": {"anions_around": 2.917, "median_bond_angstrom": 1.414}}, "largest_force_left_ev_angstrom": 0.057, "structure_from_learned_potential": {"lattice_angstrom": [[11.954, 0.0, 0.0], [0.0, 11.954, 0.0], [0.0, 0.0, 11.954]], "sites_fractional": [["O", 0.8866, 0.7681, 0.5646], ["Al", 0.0638, 0.0534, 0.9765], ["O", 0.1364, 0.3816, 0.5493], ["O", 0.9216, 0.171, 0.6695], ["O", 0.911, 0.6703, 0.2994], ["Al", 0.4153, 0.765, 0.4433], ["B", 0.1073, 0.091, 0.7873], ["Al", 0.8537, 0.1888, 0.9874], ["Al", 0.1022, 0.5393, 0.9793], ["O", 0.0359, 0.6494, 0.0583], ["O", 0.9373, 0.3861, 0.5493], ["O", 0.8094, 0.3614, 0.2165], ["O", 0.5955, 0.2175, 0.2303], ["Al", 0.5054, 0.6699, 0.6742], ["O", 0.0319, 0.9938, 0.8171], ["N", 0.1635, 0.0979, 0.0987], ["N", 0.2896, 0.3026, 0.9685], ["O", 0.3491, 0.1262, 0.5412], ["Al", 0.8807, 0.9356, 0.0617], ["O", 0.3243, 0.2277, 0.7823], ["B", 0.4714, 0.1301, 0.0439], ["Al", 0.2654, 0.2214, 0.1138], ["Al", 0.6457, 0.0639, 0.5688], ["B", 0.0944, 0.1154, 0.1819], ["O", 0.5313, 0.0599, 0.4719], ["N", 0.1737, 0.767, 0.3813], ["B", 0.2118, 0.6561, 0.3473], ["O", 0.3131, 0.6292, 0.3952], ["O", 0.9483, 0.2767, 0.1188], ["Al", 0.8327, 0.2344, 0.7708], ["B", 0.0964, 0.8261, 0.3125], ["B", 0.3588, 0.225, 0.8949], ["O", 0.6334, 0.7552, 0.6583], ["N", 0.4186, 0.4633, 0.0516], ["O", 0.6397, 0.9386, 0.2622], ["Al", 0.3265, 0.8547, 0.6835], ["O", 0.8878, 0.2287, 0.4059], ["O", 0.4252, 0.2315, 0.3336], ["B", 0.3122, 0.7157, 0.0419], ["N", 0.5132, 0.5067, 0.9003], ["O", 0.1994, 0.3038, 0.2141], ["O", 0.2025, 0.8302, 0.7594], ["N", 0.4396, 0.1413, 0.9258], ["Al", 0.9253, 0.9977, 0.302], ["B", 0.4296, 0.7826, 0.1902], ["O", 0.0177, 0.1166, 0.2602], ["Al", 0.3748, 0.5408, 0.4947], ["O", 0.7414, 0.5431, 0.8569], ["N", 0.2145, 0.4829, 0.0589], ["Al", 0.7339, 0.9748, 0.8723], ["Al", 0.7111, 0.4091, 0.9053], ["N", 0.6303, 0.3911, 0.034], ["O", 0.7494, 0.1408, 0.4981], ["O", 0.8112, 0.8982, 0.7699], ["O", 0.0413, 0.9164, 0.3602], ["N", 0.7951, 0.1065, 0.2847], ["B", 0.1985, 0.8255, 0.4878], ["O", 0.5085, 0.8603, 0.5443], ["Al", 0.6159, 0.2762, 0.6739], ["N", 0.7421, 0.9207, 0.0138], ["B", 0.8187, 0.6569, 0.3674], ["N", 0.9381, 0.5116, 0.8219], ["Al", 0.0728, 0.5356, 0.7466], ["O", 0.4792, 0.4664, 0.4201], ["Al", 0.7879, 0.7877, 0.6757], ["Al", 0.4167, 0.9856, 0.536], ["B", 0.548, 0.4751, 0.793], ["Al", 0.6854, 0.3085, 0.1449], ["N", 0.3634, 0.6559, 0.9557], ["O", 0.8699, 0.9024, 0.2044], ["Al", 0.7649, 0.8618, 0.3073], ["N", 0.4152, 0.1859, 0.1341], ["N", 0.5423, 0.3004, 0.5394], ["O", 0.0204, 0.9002, 0.0125], ["Al", 0.0123, 0.6179, 0.2123], ["Al", 0.1, 0.9259, 0.6861], ["O", 0.4549, 0.6561, 0.5377], ["N", 0.1688, 0.0631, 0.6909], ["Al", 0.2624, 0.7155, 0.8494], ["B", 0.4745, 0.2127, 0.2339], ["O", 0.3916, 0.738, 0.743], ["B", 0.8335, 0.5661, 0.7976], ["N", 0.1003, 0.1699, 0.8734], ["B", 0.9195, 0.3832, 0.1631], ["O", 0.9641, 0.9623, 0.6232], ["B", 0.2114, 0.4173, 0.6276], ["O", 0.8291, 0.643, 0.7091], ["Al", 0.0917, 0.7864, 0.0624], ["Al", 0.6731, 0.0853, 0.1804], ["Al", 0.1652, 0.3079, 0.8665], ["N", 0.3094, 0.8598, 0.5235], ["O", 0.079, 0.788, 0.2073], ["O", 0.6062, 0.3704, 0.7914], ["N", 0.5924, 0.1275, 0.6973], ["B", 0.6106, 0.8477, 0.5912], ["O", 0.5596, 0.0574, 0.0746], ["O", 0.8204, 0.5857, 0.4562], ["O", 0.1521, 0.5838, 0.2799], ["O", 0.1723, 0.4101, 0.7421], ["O", 0.581, 0.9507, 0.87], ["N", 0.0388, 0.5559, 0.6005], ["Al", 0.9597, 0.8806, 0.5016], ["Al", 0.4598, 0.1906, 0.4656], ["O", 0.8476, 0.9311, 0.413], ["Al", 0.8688, 0.2588, 0.5572], ["B", 0.548, 0.8683, 0.2381], ["O", 0.3364, 0.7278, 0.1541], ["Al", 0.9016, 0.0293, 0.7391], ["B", 0.9427, 0.4098, 0.8832], ["O", 0.0526, 0.3964, 0.9261], ["B", 0.425, 0.5565, 0.9663], ["N", 0.5154, 0.8376, 0.1246], ["B", 0.3093, 0.4179, 0.027], ["N", 0.8102, 0.1069, 0.8499], ["O", 0.5357, 0.5319, 0.6977], ["N", 0.4647, 0.8095, 0.3057], ["O", 0.1501, 0.6127, 0.8485], ["O", 0.7606, 0.3012, 0.6584], ["O", 0.7303, 0.7292, 0.348], ["O", 0.2234, 0.7807, 0.9959], ["N", 0.851, 0.3287, 0.8974], ["O", 0.6932, 0.9232, 0.5847], ["Al", 0.5916, 0.9178, 0.0208], ["Al", 0.1501, 0.4369, 0.1888], ["Al", 0.508, 0.0615, 0.8043], ["O", 0.108, 0.8449, 0.5546], ["Al", 0.8935, 0.2232, 0.2489], ["B", 0.5273, 0.4374, 0.003], ["O", 0.309, 0.4664, 0.6], ["B", 0.0343, 0.4396, 0.5617], ["O", 0.9326, 0.0767, 0.0429], ["N", 0.9961, 0.4673, 0.1805], ["O", 0.7403, 0.185, 0.082], ["O", 0.397, 0.9912, 0.7025], ["Al", 0.9031, 0.6182, 0.5703], ["B", 0.7992, 0.1508, 0.3962], ["Al", 0.3014, 0.1226, 0.6803], ["B", 0.5193, 0.3883, 0.4783]]}, "structure_after_r2scan": {"lattice_angstrom": [[12.095, -0.188, 0.066], [-0.188, 11.861, -0.169], [0.066, -0.169, 11.77]], "sites_fractional": [["O", 0.8843, 0.7638, 0.5644], ["Al", 0.0605, 0.0529, 0.9749], ["O", 0.1293, 0.3805, 0.5387], ["O", 0.9173, 0.1713, 0.6637], ["O", 0.9153, 0.6696, 0.3079], ["Al", 0.4143, 0.7605, 0.4457], ["B", 0.1094, 0.0923, 0.7887], ["Al", 0.8598, 0.1934, 0.9886], ["Al", 0.1075, 0.5391, 0.9781], ["O", 0.033, 0.6449, 0.0539], ["O", 0.9324, 0.3894, 0.5427], ["O", 0.8114, 0.3574, 0.2174], ["O", 0.5953, 0.2146, 0.2301], ["Al", 0.5028, 0.6716, 0.6749], ["O", 0.031, 0.9933, 0.8202], ["N", 0.1644, 0.0964, 0.0953], ["N", 0.2919, 0.3062, 0.9704], ["O", 0.3521, 0.1224, 0.5411], ["Al", 0.8761, 0.9349, 0.0622], ["O", 0.3253, 0.2323, 0.7818], ["B", 0.4671, 0.1318, 0.0431], ["Al", 0.2668, 0.2244, 0.1137], ["Al", 0.6452, 0.0677, 0.5679], ["B", 0.0977, 0.1159, 0.1819], ["O", 0.5325, 0.0588, 0.471], ["N", 0.1758, 0.7675, 0.3787], ["B", 0.2121, 0.6556, 0.3458], ["O", 0.3105, 0.6281, 0.3949], ["O", 0.9474, 0.2745, 0.1131], ["Al", 0.8303, 0.2355, 0.7693], ["B", 0.0976, 0.8236, 0.313], ["B", 0.3599, 0.2289, 0.8953], ["O", 0.6338, 0.756, 0.6579], ["N", 0.4196, 0.4716, 0.0546], ["O", 0.643, 0.9274, 0.2634], ["Al", 0.3256, 0.8558, 0.6863], ["O", 0.8899, 0.2237, 0.4001], ["O", 0.4273, 0.2304, 0.3372], ["B", 0.3071, 0.7173, 0.0444], ["N", 0.5258, 0.5239, 0.9116], ["O", 0.1952, 0.3061, 0.2135], ["O", 0.2021, 0.8301, 0.7624], ["N", 0.4376, 0.1443, 0.924], ["Al", 0.9284, 0.9926, 0.3014], ["B", 0.4254, 0.78, 0.1921], ["O", 0.0185, 0.1142, 0.2587], ["Al", 0.3735, 0.5349, 0.4864], ["O", 0.7535, 0.5504, 0.8738], ["N", 0.216, 0.4863, 0.0599], ["Al", 0.7312, 0.9806, 0.8759], ["Al", 0.7149, 0.415, 0.9153], ["N", 0.6289, 0.3969, 0.0433], ["O", 0.7463, 0.144, 0.4914], ["O", 0.809, 0.894, 0.7779], ["O", 0.0418, 0.9134, 0.3616], ["N", 0.7956, 0.099, 0.2747], ["B", 0.1995, 0.8247, 0.4882], ["O", 0.5081, 0.8592, 0.5509], ["Al", 0.6178, 0.2854, 0.6761], ["N", 0.7313, 0.9447, 0.0285], ["B", 0.8186, 0.6516, 0.3697], ["N", 0.9404, 0.5092, 0.8148], ["Al", 0.0747, 0.5346, 0.7409], ["O", 0.4817, 0.4642, 0.415], ["Al", 0.7875, 0.7809, 0.6796], ["Al", 0.4187, 0.9834, 0.5353], ["B", 0.5549, 0.4865, 0.8017], ["Al", 0.683, 0.3074, 0.1478], ["N", 0.3633, 0.6604, 0.9569], ["O", 0.8708, 0.8925, 0.2033], ["Al", 0.7642, 0.8566, 0.3089], ["N", 0.4134, 0.1896, 0.1349], ["N", 0.5452, 0.3062, 0.541], ["O", 0.0124, 0.8952, 0.0114], ["Al", 0.0122, 0.619, 0.2126], ["Al", 0.0998, 0.9222, 0.6897], ["O", 0.4519, 0.652, 0.5378], ["N", 0.1714, 0.0604, 0.6929], ["Al", 0.2644, 0.7164, 0.8501], ["B", 0.4766, 0.2119, 0.2352], ["O", 0.3894, 0.7405, 0.7443], ["B", 0.8385, 0.5657, 0.8016], ["N", 0.0993, 0.1738, 0.875], ["B", 0.9183, 0.382, 0.1627], ["O", 0.9669, 0.9591, 0.626], ["B", 0.2075, 0.4107, 0.6175], ["O", 0.8283, 0.6383, 0.7103], ["Al", 0.0863, 0.7851, 0.0585], ["Al", 0.6813, 0.0732, 0.1591], ["Al", 0.1689, 0.3111, 0.8652], ["N", 0.3103, 0.8578, 0.5252], ["O", 0.0789, 0.783, 0.2061], ["O", 0.612, 0.3823, 0.7971], ["N", 0.5929, 0.1351, 0.6985], ["B", 0.6111, 0.8504, 0.5945], ["O", 0.5496, 0.0558, 0.0726], ["O", 0.8148, 0.5777, 0.4562], ["O", 0.1498, 0.581, 0.28], ["O", 0.1699, 0.4065, 0.7341], ["O", 0.5806, 0.9513, 0.8666], ["N", 0.0399, 0.5584, 0.5945], ["Al", 0.9596, 0.8768, 0.5013], ["Al", 0.4637, 0.1898, 0.4683], ["O", 0.8496, 0.9306, 0.4149], ["Al", 0.8659, 0.2584, 0.5526], ["B", 0.5504, 0.8598, 0.2388], ["O", 0.3277, 0.7301, 0.1586], ["Al", 0.9028, 0.0302, 0.7397], ["B", 0.9446, 0.4114, 0.8805], ["O", 0.0538, 0.3998, 0.9221], ["B", 0.4297, 0.5666, 0.9714], ["N", 0.5131, 0.8296, 0.1231], ["B", 0.3114, 0.4241, 0.0314], ["N", 0.8142, 0.1081, 0.8493], ["O", 0.5337, 0.5364, 0.7043], ["N", 0.4647, 0.8049, 0.308], ["O", 0.1541, 0.61, 0.8458], ["O", 0.7621, 0.3042, 0.6589], ["O", 0.7321, 0.7212, 0.3474], ["O", 0.2205, 0.7806, 0.9972], ["N", 0.8514, 0.3319, 0.9001], ["O", 0.6915, 0.9295, 0.5872], ["Al", 0.5807, 0.9164, 0.0183], ["Al", 0.1472, 0.4395, 0.1901], ["Al", 0.5091, 0.0639, 0.8039], ["O", 0.1084, 0.8419, 0.555], ["Al", 0.8939, 0.218, 0.2432], ["B", 0.5313, 0.4481, 0.0118], ["O", 0.3075, 0.4544, 0.5879], ["B", 0.0316, 0.4414, 0.5533], ["O", 0.9304, 0.0755, 0.0421], ["N", 0.9956, 0.4667, 0.1807], ["O", 0.7385, 0.1889, 0.0741], ["O", 0.397, 0.9938, 0.7053], ["Al", 0.9014, 0.6118, 0.5692], ["B", 0.7982, 0.1462, 0.3879], ["Al", 0.3038, 0.1216, 0.6814], ["B", 0.5229, 0.3908, 0.4763]]}, "run_times": ["r²SCAN and HSE06 on the channel's crystal in our DFT code (8 atoms): 44 s on 16 vCPUs (Intel Xeon).", "melt, quench and vibrations of the glass with PET-MAD, 6 runs (138 atoms): 2,844 to 3,070 s each on 4 vCPUs (AMD EPYC).", "r²SCAN relaxation of the glass in our DFT code, 6 runs (138 atoms): 166 to 634 s each on 16 vCPUs (AMD EPYC, Intel Xeon).", "levels of the glass in our DFT code, once with HSE06 and twice with dielectric-dependent PBE0, 6 runs (138 atoms): 172 to 246 s each on 16 vCPUs (AMD EPYC, Intel Xeon).", "melt and quench of the insulator on the channel with PET-MAD, 10 runs (268 atoms): 653 to 1,098 s each on 16 vCPUs (Intel Xeon).", "r²SCAN relaxation of the stack in our DFT code, 10 runs (268 atoms): 313 to 1,030 s each on 16 vCPUs (AMD EPYC, Intel Xeon)."]}